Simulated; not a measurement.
{"subject": "Segregation of P in place of Al to the (101)[010] symmetric tilt boundary of CuAl2 (θ phase)", "series": ["Guests in place of Al at the (101)[010] symmetric tilt boundary of CuAl2 (θ phase), in which the guest changes", "P in place of Al at the grain boundaries of CuAl2 (θ phase), in which the boundary changes"], "method": "Plane-wave PAW r²SCAN, at a cutoff of 450 eV, with no spin–orbit coupling, zero-point energy or entropy. The periodic cell has 168 sites and one guest for every 0.92 nm² of the boundary, 9.8 Å from its images. Its size is fixed, and its second boundary, whose atoms are held, is 13.3 Å away. The learned potential PET-MAD proposed forms at the boundary from 42 starts. r²SCAN relaxed 8 of those forms, mostly the likeliest to be lowest. The perfect crystal, in a cell of 96 sites, was searched likewise. Throughout, the perfect crystal included, the guest replaces one Al atom. It may prefer another sort of site, which isn't compared here. A guest beside a vacancy wasn't tried, and a large one may lie lower there. Relaxations ran to 0.015 eV/Å, looser than the program's default, on 4 k-points with a Gaussian smearing of 0.25 eV. Each energy is a single point on 23 k-points, at a smearing of 0.15 eV, with a search for lower electronic states, extrapolated to no smearing. In those the program solves a few k-points and interpolates to the rest, which isn't its default, and the search's trials take a coarser mesh. The other cells' meshes are about as dense. The other methods are such single points on r²SCAN's lowest structures, scaled to their own volume of CuAl2: PBEsol (360 eV, lengths × 1.0011) and RPBE (360 eV, lengths × 1.0199). Neighbours are an element's atoms up to 1.25 times as far as its nearest. A Bader charge is left out where the program warned that the basins are ill-defined. A segregation energy is a form's energy less that of the guest's lowest form in the perfect crystal, so a negative one means that the boundary binds it. Whether the guest would dissolve or precipitate isn't tested.", "known_errors": "In our tests on 6 cases in conducting compounds, twice the area moved the lowest segregation energy by 0.03 eV on average (3% of the mean size, and at most 0.05 eV), and the change in the work of separation by 0.02 eV on average (2% of the mean size, and at most 0.03 eV). Harder searches on other potentials found a form over 0.05 eV lower, in the bulk or at the boundary, in 1 of 20 random cases, and on the faces in 1 of 20. The wider cells were of NiAl, RuAl and TiN, the searches were in those, ZrN and TaN, and neither had a silicide or an antisite.", "lab_check": "Too few measurements could be compared to pass or fail our segregation energies in conducting compounds. Against the only one, a loosely measured free energy in NiAl, r²SCAN bound the guest too strongly, by 438% of the measured size.", "clean_boundary": {"method": "r²SCAN", "crystal": "θ phase", "disorientation_deg": 77.37, "energy_J_m2": 0.232, "excess_volume_A": 0.16, "work_of_separation_J_m2": 2.21, "roomiest_hole_radius_A": 1.97, "roomiest_hole_radius_in_the_bulk_A": 1.85, "repeat_in_coincidence_cells": 1, "found_by": "A search of 2,770 trials on interatomic potentials, ranked by the learned PET-MAD, varied the grains' slide, the boundary's number of atoms and its repeat, at the crystal's composition. r²SCAN relaxed the lowest candidates, and this is the lowest of those that ended soundly, or the simplest that ties with it. Another form lies within 3% of its energy."}, "in_the_perfect_crystal": [{"form": "in place of Al", "r²SCAN": {"site_without_the_guest": {"neighbours": "4 Cu at a mean 2.56 Å and 11 Al at a mean 3.04 Å", "Voronoi_volume_A3": 15.6}, "guest_off_that_site_A": 0.88, "guest_to_neighbours_A": {"Cu": [2.38, 2.38], "Al": [2.44, 2.47, 2.47, 2.65]}, "guest_Voronoi_volume_A3": 15.4, "largest_move_of_the_host_A": 0.17, "guest_Bader_charge_e": -1.75}}], "at_the_boundary": [{"form": "in place of Al, 3.1 Å from the plane", "such_places_per_nm2": 8.67, "r²SCAN": {"site_without_the_guest": {"neighbours": "4 Cu at a mean 2.59 Å and 9 Al at a mean 2.98 Å", "Voronoi_volume_A3": 15.8}, "guest_off_that_site_A": 0.82, "guest_to_neighbours_A": {"Cu": [2.34, 2.39], "Al": [2.43, 2.45, 2.45, 2.66]}, "guest_Voronoi_volume_A3": 15.4, "largest_move_of_the_host_A": 0.23, "segregation_energy_eV": -0.25}}, {"form": "in place of Al, on the plane (the tightest site)", "such_places_per_nm2": 4.34, "r²SCAN": {"site_without_the_guest": {"neighbours": "4 Cu at a mean 2.48 Å and 9 Al at a mean 2.94 Å", "Voronoi_volume_A3": 14.5}, "guest_off_that_site_A": 0.79, "guest_to_neighbours_A": {"Cu": [2.37, 2.47, 2.47], "Al": [2.48, 2.56, 2.57, 2.74, 2.74]}, "guest_Voronoi_volume_A3": 14.5, "largest_move_of_the_host_A": 0.22, "segregation_energy_eV": -0.11}}, {"form": "in place of Al, 3.5 Å from the plane", "such_places_per_nm2": 8.67, "r²SCAN": {"site_without_the_guest": {"neighbours": "4 Cu at a mean 2.54 Å and 10 Al at a mean 3.04 Å", "Voronoi_volume_A3": 15.7}, "guest_to_neighbours_A": {"Cu": [2.44, 2.47, 2.51, 2.53], "Al": [2.46, 2.78, 2.88]}, "guest_Voronoi_volume_A3": 15.3, "largest_move_of_the_host_A": 0.17, "guest_Bader_charge_e": -1.14, "segregation_energy_eV": -0.08}}, {"form": "in place of Al, on the plane (the roomiest site)", "such_places_per_nm2": 4.34, "r²SCAN": {"site_without_the_guest": {"neighbours": "4 Cu at a mean 2.61 Å and 13 Al at a mean 3.23 Å", "Voronoi_volume_A3": 17.3}, "guest_off_that_site_A": 0.54, "guest_to_neighbours_A": {"Cu": [2.43, 2.49], "Al": [2.46, 2.46, 3.01, 3.07]}, "guest_Voronoi_volume_A3": 17.1, "largest_move_of_the_host_A": 0.36, "guest_Bader_charge_e": -1.34, "segregation_energy_eV": 0.06}}, {"form": "in place of Al, 2.0 Å from the plane", "such_places_per_nm2": 8.67, "r²SCAN": {"site_without_the_guest": {"neighbours": "4 Cu at a mean 2.58 Å and 11 Al at a mean 3.07 Å", "Voronoi_volume_A3": 16.3}, "guest_off_that_site_A": 1.11, "guest_to_neighbours_A": {"Cu": [2.4, 2.41, 2.49, 2.52], "Al": [2.42, 2.44, 2.67, 2.97]}, "guest_Voronoi_volume_A3": 16.0, "largest_move_of_the_host_A": 0.44, "guest_Bader_charge_e": -1.58, "segregation_energy_eV": 0.31}}], "lowest_form": {"segregation_energy_eV": {"r²SCAN": -0.25, "PBEsol": -0.21, "RPBE": -0.19}, "agreement": "The methods agree on the sign. In r²SCAN, PBEsol and RPBE the boundary binds the guest. They span 0.06 eV, or 24% of the largest."}, "cohesion": {"method": "The cell is parted at the weakest cut that was found for the clean boundary (others may be as weak) by 13 Å of vacuum, with a dipole correction, and relaxed. The change in the work of separation is the guest's energy on the faces less that in its lowest form at the boundary (Rice and Wang's measure), so a positive one strengthens it and a negative one embrittles it. This is ideal brittle parting, with no plasticity, and it matters only as far as the guest gathers there. r²SCAN relaxed 4 of the potential's forms on the faces.", "lab_check": "Too few measurements could be compared to pass or fail our changes to cohesion in conducting compounds. r²SCAN had the right sign for 0 of 2 guests that mechanical tests find to strengthen NiAl's boundaries, or for 2 of 2 with the guest left where the cut finds it. No other compound was checked.", "with_the_guest_in_its_lowest_form_on_or_just_under_either_face": {"form": "in place of Al, 0.2 Å beneath the outermost plane of a face that ends in Al and Cu", "r²SCAN": {"site_without_the_guest": {"neighbours": "3 Cu at a mean 2.50 Å and 6 Al at a mean 3.11 Å"}, "guest_off_that_site_A": 0.52, "guest_to_neighbours_A": {"Cu": [2.39, 2.48, 2.54], "Al": [2.43, 2.44, 2.64]}, "largest_move_of_the_host_A": 0.17, "guest_Bader_charge_e": -1.61, "change_in_work_function_eV": -0.01, "segregation_energy_eV": -0.93}, "change_in_work_of_separation_eV_per_guest": {"r²SCAN": -0.68, "PBEsol": -0.59, "RPBE": -0.66}, "at_this_coverage": {"r²SCAN": {"J_m2": -0.12, "percent_of_the_clean_work": -5.3}}, "agreement": "The methods agree on the sign. In r²SCAN, PBEsol and RPBE it lowers the work of separation of the boundary. They span 0.09 eV, or 13% of the largest."}, "with_the_guest_left_where_that_cut_finds_it": {"form": "in place of Al, 0.7 Å beneath the outermost plane of a face that ends in Al and Cu, though open to the vacuum", "r²SCAN": {"site_without_the_guest": {"neighbours": "3 Cu at a mean 2.53 Å and 7 Al at a mean 3.00 Å"}, "guest_to_neighbours_A": {"Cu": [2.4, 2.41, 2.47], "Al": [2.49, 2.65, 2.99]}, "largest_move_of_the_host_A": 0.8, "guest_Bader_charge_e": -1.17, "change_in_work_function_eV": -0.01, "segregation_energy_eV": -0.53}, "change_in_work_of_separation_eV_per_guest": {"r²SCAN": -0.28, "PBEsol": -0.32, "RPBE": -0.3}, "at_this_coverage": {"r²SCAN": {"J_m2": -0.05, "percent_of_the_clean_work": -2.2}}, "agreement": "The methods agree on the sign. In r²SCAN, PBEsol and RPBE it lowers the work of this parting, which isn't the easiest. They span 0.04 eV, or 12% of the largest."}}, "structure": {"about": "The lowest form at the boundary, relaxed in r²SCAN, in Å, from the guest outwards. The boundary is normal to z.", "cell": [[9.002, -3.842, 0.0], [6.001, 7.685, 0.0], [0.0, 0.0, 26.559]], "atoms": "P 0.00 0.00 0.00; Cu -0.59 -1.96 1.14; Cu 2.28 0.26 -0.66; Al -1.62 1.78 -0.35; Al 0.36 0.23 -2.41; Al -1.69 -1.36 -1.14; Al 1.46 -2.18 -0.44; Al 1.42 2.65 -1.06; Cu 2.46 1.86 1.16; Al -2.81 -0.63 1.62; Al 1.17 0.94 2.95; Cu -0.77 -0.51 3.18; Al 3.30 -0.54 1.58; Al 0.33 3.34 1.57; Cu -3.63 0.25 -0.69; Cu -0.65 2.58 -2.58; Cu -0.63 -3.60 -0.72; Cu 2.37 -1.25 -2.61; Al 1.25 -2.04 3.17; Al -1.72 1.77 3.13; Al 0.32 -2.77 -2.95; Al -2.70 1.11 -2.92; Cu -3.59 1.79 1.19; Cu -0.65 4.07 -0.68; Al -2.71 -3.55 0.71; Al 3.29 1.07 -2.94; Al -1.64 -2.91 3.10; Al -1.61 -1.26 -4.15; Al 0.32 -4.37 1.53; Al 4.35 -1.25 -1.03; Cu -0.66 1.10 -4.49; Cu -3.67 -1.24 -2.61; Al 4.38 1.76 -0.40; Al -2.75 4.10 0.77; Al -2.70 -3.63 -2.30; Al 1.39 2.59 -4.14; Al 1.43 -0.42 -4.86; Al -4.63 -2.07 -0.40; Cu 2.33 3.39 3.11; Al -2.71 4.06 -2.25; Al 1.40 -5.11 -1.08; Al 0.27 0.28 5.43; Al -2.76 -0.60 4.71; Cu -0.64 -2.04 5.10; Al 4.28 1.79 3.15; Al 0.28 3.28 4.67; Al 3.27 -0.57 4.68; Al 0.29 4.93 -2.93; Al -5.70 0.25 0.78; Al -4.74 0.99 3.14; Cu 2.35 -2.77 -4.49; Cu 2.29 -4.31 3.13; Cu 2.34 1.79 5.00; Al -1.67 4.77 3.13; Al -4.76 -2.06 3.15; Al -1.61 3.44 -4.80; Al -5.68 0.24 -2.27; Al 4.40 -1.26 -4.14; Cu 5.31 -0.47 3.13; Cu -3.66 -2.75 -4.48; Cu -0.65 -0.40 -6.37; Al 0.27 -4.42 4.68; Cu 5.35 2.56 -2.60; Cu -3.61 1.81 5.08; Al -1.60 -4.25 -4.81; Al 0.31 -2.75 -6.01; Al -4.60 -0.40 -4.82; Al -2.69 1.10 -6.01; Al 1.39 -5.11 -4.14; Al 3.32 1.10 -6.02; Al 0.31 1.94 -6.68; Al -1.60 1.77 6.61; Cu -6.63 -2.02 1.17; Cu 5.35 1.08 -4.48; Al 1.38 -2.06 6.61; Al -2.75 -3.58 5.46; Cu 2.35 0.28 6.91; Al -2.75 4.12 5.50; Al -2.69 -1.91 -6.68; Al -1.61 -1.22 7.30; Cu 2.35 3.44 -6.37; Al 3.32 -1.91 -6.68; Al 0.30 4.93 -6.01; Cu -0.66 -3.58 6.93; Al 1.39 2.62 7.26; Cu -3.64 0.28 6.94; Al -5.74 0.28 5.50; Al 1.45 -0.40 -7.82; Cu 2.35 -4.25 -6.37; Cu -0.65 4.12 6.92; Al 4.37 1.78 6.59; Al -4.61 -2.06 6.61; Cu 5.35 -0.40 -6.37; Al 0.31 0.28 8.47; Cu -0.69 -1.93 -8.23; Al 4.38 -1.22 7.28; Cu -6.63 -2.01 5.08; Al -1.55 3.44 -7.82; Cu 2.32 1.91 -8.23; Al -1.59 0.47 -8.62; Al 1.39 -5.06 7.30; Al -1.55 -4.24 -7.82; Al -4.55 -0.40 -7.82; Cu 2.34 -1.22 8.80; Cu -0.65 2.62 8.80; Cu -3.69 1.92 -8.23; Al 1.41 -3.37 -8.62; Al 6.31 1.93 -6.68; Al 0.30 -2.73 9.15; Al -2.70 -3.58 8.48; Al -2.69 1.12 9.15; Cu -3.66 -1.23 8.81; Al 4.42 0.47 -8.62; Al 1.42 4.31 -8.62; Al 3.30 1.12 9.14; Al -2.69 4.11 8.48; Al -5.69 0.28 8.48; Al 0.35 -1.01 -10.18; Al 0.43 1.96 -10.18; Al 0.30 4.96 9.15; Cu 2.39 0.37 -10.18; Al -1.61 -1.23 10.34; Cu 5.34 2.61 8.81; Al -2.57 -1.88 -10.18; Al 1.39 2.61 10.34; Cu -0.65 1.11 10.68; Cu -0.61 -3.47 -10.18; Cu -6.69 -1.93 -8.23; Cu -3.61 0.37 -10.18; Al -2.65 2.83 -10.18; Al 3.43 -1.88 -10.18; Cu -0.61 4.22 -10.18; Al 3.36 2.83 -10.18; Al 1.39 -0.38 11.01; Cu 2.35 -2.73 10.68; Al 4.39 -1.23 10.34; Al 1.38 -5.07 10.34; Cu -3.66 -2.73 10.68; Al -1.61 3.46 11.01; Al -5.65 -1.01 -10.18; Al -1.59 0.47 -11.75; Al -1.61 -4.23 11.01; Al -4.61 -0.38 11.02; Cu 5.34 1.11 10.68; Al 6.43 1.96 -10.18; Al 1.41 -3.37 -11.75; Cu -0.69 -1.93 -12.14; Cu 2.32 1.91 -12.14; Al 0.30 -2.73 12.20; Al -2.70 1.11 12.20; Al 4.42 0.47 -11.75; Cu -0.66 -0.39 12.56; Al 1.42 4.31 -11.75; Al 1.44 -0.39 -12.55; Al 3.31 1.11 12.20; Cu -3.69 1.92 -12.14; Al 0.31 1.95 12.88; Al -1.56 3.45 -12.55; Al 0.30 4.95 12.20; Cu 2.34 3.45 12.57; Al -2.69 -1.90 12.88; Al -1.56 -4.24 -12.55; Al -4.56 -0.39 -12.55; Al 3.31 -1.90 12.88; Cu 2.34 -4.23 12.57; Cu 5.35 -0.39 12.56; Cu -6.69 -1.93 -12.14; Al 6.31 1.94 12.88"}, "run_times": ["relaxations with the learned potential PET-MAD, which propose the guest's sites, 3 runs (96 to 168 atoms): 64 to 242 s each on 16 vCPUs (AMD EPYC).", "r²SCAN relaxation, 21 runs (96 to 168 atoms): 84 to 524 s each on 8 vCPUs (AMD EPYC).", "r²SCAN single point, with a search for lower electronic states, in the DFT code, 2 runs (96 atoms): 352 to 375 s each on 8 vCPUs (AMD EPYC).", "PBEsol stresses of the perfect crystal, for its lattice, in the DFT code (6 atoms): 51 s on 16 vCPUs (AMD EPYC).", "PBEsol single point, with a search for lower electronic states, in the DFT code, 2 runs (96 atoms): 156 to 158 s each on 8 vCPUs (AMD EPYC).", "RPBE stresses of the perfect crystal, for its lattice, in the DFT code (6 atoms): 49 s on 16 vCPUs (AMD EPYC).", "RPBE single point, with a search for lower electronic states, in the DFT code, 2 runs (96 atoms): 138 to 172 s each on 8 vCPUs (AMD EPYC).", "r²SCAN single point, with a search for lower electronic states, in the DFT code, 5 runs (168 atoms): 26 to 41 s each on one H200.", "r²SCAN single point, with a search for lower electronic states, in the DFT code, 4 runs (168 atoms): 28 to 46 s each on one H100.", "PBEsol single point, with a search for lower electronic states, in the DFT code, 5 runs (168 atoms): 16 to 26 s each on one H200.", "RPBE single point, with a search for lower electronic states, in the DFT code, 4 runs (168 atoms): 17 to 35 s each on one H200.", "RPBE single point, with a search for lower electronic states, in the DFT code (168 atoms): 27 s on one H100."]}